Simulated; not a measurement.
{"formula": "PbCuAsS3", "space_group": "Pmn2_1", "property": "a calculation that gave no result", "of": "an insulator's gap by self-consistent GW, the same whatever the starting functional", "method": {"name": "QSGW, starting from the crystal as relaxed in r²SCAN", "program": "our DFT code", "in_general": "Quasiparticle self-consistent GW iterates the levels and orbitals until they reproduce themselves, so it doesn't depend on the starting functional. Its screening lacks the attraction between electrons and holes and is too weak, so its gaps were 0.55 eV wider than measured ones on average over 154 crystals (Großmann and colleagues, 2025). Spin–orbit coupling and phonons, which both narrow gaps, are left out. Our DFT code calculates the first step and VASP the further cycles. Our own scripts extrapolate the first step in plane waves and k-points, add the cycles' change, corrected for their coarse mesh, and interpolate onto denser bands."}, "notes": ["Its times may leave out other runs that it had begun."], "structure": {"cell": {"a": 7.615, "b": 8.148, "c": 8.954}, "sites": [["Pb", "2a", 0, 0.0485, 0], ["Pb", "2a", 0, 0.419, 0.308], ["Cu", "4b", 0.239, 0.226, 0.7304], ["As", "2a", 0, -0.0002, 0.4667], ["As", "2a", 0, 0.5671, 0.8814], ["S", "2a", 0, 0.2472, 0.5828], ["S", "2a", 0, 0.7177, 0.1], ["S", "4b", 0.2249, 0.0467, 0.3039], ["S", "4b", 0.2279, 0.3953, 0.9373]], "relaxed_in": "r²SCAN", "starting_structure": "a measured one from the Crystallography Open Database"}, "notes_on_the_results": {"notes": ["The GW run didn't finish."]}, "run_times": {"this_calculation": ["Our DFT code, G₀W₀@HSE06 quasiparticle energies with their ground state (24 atoms, 4 k-points, 1,394 bands, 100 eV screening cutoff): 42 min on 16 vCPUs (AMD EPYC).", "Our DFT code, G₀W₀@HSE06 quasiparticle energies with their ground state, unfinished (24 atoms, 8 k-points, 100 eV screening cutoff): 6.7 h on 16 vCPUs (Intel Xeon).", "Together these used 118 vCPU-hours."]}}